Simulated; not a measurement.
{"property": "hyperfine couplings of a paramagnetic defect, as ESR and ENDOR would see them", "host": "4H-SiC", "formula": "SiC", "defect": "B on a site of C next to Ge on a site of Si", "symbol": "B_C–Ge_Si", "charge": 1, "spin_S": "1", "lies_on": "the hexagonal site of Si and the quasi-cubic site of C", "method": "Every coupling is calculated by DFT, and not measured, in the plane-wave PAW program VASP 6.6.1 (a patched build), with the tensors as in Szász, Hornos, Marsman and Gali (Phys. Rev. B 88, 075202). Each is under its method's name: the screened hybrid HSE06; DD-PBE0, an unscreened hybrid with a share of 1/ε∞ = 0.151 of exact exchange (with ε∞ from r²SCAN in our DFT code); the meta-GGA r²SCAN; or the GGA PBEsol. With less exact exchange a trapped carrier tends to spread further. The cell has 160 sites, on r²SCAN's lattice from our DFT code, with the Γ point alone, a cutoff of 400 eV and the PAW files B, C, Ge_d_GW and Si_GW. The starting structure and the spin came from an earlier search over sites, shapes and spins, in r²SCAN and HSE06 in our DFT code. HSE06 relaxed it at that spin, aiming at forces under 0.05 eV/Å. Each method was then made self-consistent at that one structure and spin, from HSE06's orbitals. To show the one k-point's error, which is probably smaller in the hybrids, PBEsol was also run on a 2×2×2 Monkhorst–Pack mesh. The contact term includes VASP's perturbative term for the core's polarisation at B and C, which VASP finds with a GGA's potential in every method. It leaves out the frozen core's polarisation at Ge and Si. The calculation is scalar-relativistic, with no spin–orbit coupling, and so has no g shift and no orbital term. It has no vibrations either. Nuclear spins, moments and abundances are from EasySpin's table, after Stone (IAEA INDC(NDS)-0658 and 0650).", "lab_check": "For nuclei other than transition-metal guests' own, the method passed its check against 73 measured couplings of 45 centres: HSE06's median error in a coupling's size was 7%, with 65 within 30%. DD-PBE0's was 7%, r²SCAN's 10% and PBEsol's 19%. HSE06's median error in 16 measured quadrupole couplings' sizes was 8%, and 58 of 71 centres had the point group of their source's model. Signs weren't checked, and many of the measured values were read from abstracts or from others' tables. Another 8 measured centres have no finished calculation.", "known_error": "In tests in HSE06 on a few centres, the largest coupling of the atom with the most spin changed by up to 7% in a cell twice as large (5 centres, in SiC, AlN, Si₃N₄ and HfO₂), by up to 3% with a higher cutoff and finer grids (9 centres), and by under 1% when relaxed further (10). In the first two of those tests, weaker couplings changed by up to 11% and 6%. All of those were at the Γ point. For five more centres in smaller cells of InGaZnO₄, In₂O₃ and ZnO, three of them at a mean-value point, the higher cutoff and finer grids changed none by over 4%. In narrower gaps the spin reaches further, and the errors are larger: for Se⁺ in Si, in PBEsol, 512 sites on a mesh changed the nearest Si's coupling by about 20%, and a weaker one by over a factor of two. Each PAW file was tested on a few small radicals or free ions, against all-electron X2C in PySCF in the same functional, with the coupling's operator by our own code. Each isotope below has VASP's error in a for the worst test with s-like spin, and for the worst with pure p or d spin, whose a comes from polarisation alone, where there was such a test. Those errors are percentages of the all-electron HSE06 value, and a positive one lies on the side away from zero. With p or d spin, much of r²SCAN's and PBEsol's difference from HSE06 in a is this error in the core's treatment, so b and the atoms' spins compare the functionals more fairly. The field gradients weren't tested in that way. Quadrupole couplings of B, Zn, Ga, Ge and In may be somewhat off. Searching 61 defects again, with three times the random moves, found a lower state at 7 of their 183 stable charges (4%).", "definitions": "Couplings are for H = S·A·I, with the state's whole spin S, and include the sign of the isotope's magnetic moment. The isotropic part a is the contact term. The axial part b is half of the dipolar principal value of largest size, so an axial tensor has a + 2b along its axis and a − b across it. At g = 2, 28.0 MHz splits a line by 1 mT. Vzz is the electric field gradient's principal value of largest size, and η is |Vxx − Vyy|/|Vzz|. In the methods other than HSE06, b and Vzz are from the principal values whose axes lie nearest to HSE06's. An atom's spin is the net spin, in electrons, of all the space that is nearer to it than to any other atom, so a vacancy's is shared among its neighbours. The parts by angular momentum are those within its PAW sphere, which misses much of a diffuse orbital and can take in some of a neighbour's. Places are in Å from the defect's middle. They and the axes are in the Cartesian frame of the primitive cell below. A small v is a vacancy.", "notes": ["Another state, with S = 0, was relaxed too, and in HSE06 lies 0.02 eV above this one, which is too close to tell which is the ground state.", "In HSE06, DD-PBE0 and PBEsol the spin has clearly less symmetry than the point group given, so the values there are means over unlike nuclei or directions."], "structure_in_HSE06": {"in_words": "One B lies on a 4-fold site of C, with 3 Si at 1.93 to 2.00 Å and 1 Ge at 2.04 Å. One Ge lies on a 4-fold site of Si, with 3 C at 1.94 to 1.96 Å and 1 B at 2.04 Å. Those two atoms are 2.04 Å apart.", "atoms_as_element_x_y_z_spin": ["B 0.00 -0.95 -0.38 0.56", "Ge 0.00 0.95 0.38 0.09", "Si -0.01 -0.90 -2.31 0.00", "C 0.00 0.90 2.32 0.03", "C 1.60 1.81 -0.33 0.10", "C -1.61 1.81 -0.34 0.10", "Si 1.61 -1.82 0.39 0.08", "Si -1.63 -1.83 0.38 0.08"]}, "spin_on_all_atoms_by_element": {"HSE06": {"B": 0.56, "C": 1.11, "Ge": 0.09, "Si": 0.25}, "DD-PBE0": {"B": 0.5, "C": 1.17, "Ge": 0.08, "Si": 0.25}, "r²SCAN": {"B": 0.47, "C": 1.25, "Ge": 0.07, "Si": 0.21}, "PBEsol": {"B": 0.39, "C": 1.26, "Ge": 0.07, "Si": 0.28}, "PBEsol on the mesh": {"B": 0.44, "C": 1.17, "Ge": 0.07, "Si": 0.32}}, "isotopes": {"¹¹B": {"I": "3/2", "γ/2π_MHz/T": 13.663, "Q_barn": 0.04059, "natural_abundance_percent": 80.1, "tests_on_radicals": {"with s-like spin": {"all_electron_a_in_HSE06_MHz": 375, "VASP's_error_percent": {"HSE06": 1, "r²SCAN": 2, "PBEsol": 4}}, "with pure p spin": {"all_electron_a_in_HSE06_MHz": -22.0, "VASP's_error_percent": {"HSE06": 99, "r²SCAN": -81, "PBEsol": 5}}, "VASP's_error_in_b_in_HSE06_percent": 2}}, "⁷³Ge": {"I": "9/2", "γ/2π_MHz/T": -1.49, "Q_barn": -0.19, "natural_abundance_percent": 7.73, "tests_on_radicals": {"with s-like spin": {"all_electron_a_in_HSE06_MHz": -209, "VASP's_error_percent": {"HSE06": -3, "r²SCAN": -4, "PBEsol": 0}}, "with pure p spin": {"all_electron_a_in_HSE06_MHz": -60.2, "VASP's_error_percent": {"HSE06": -12, "r²SCAN": -18, "PBEsol": 1}}, "VASP's_error_in_b_in_HSE06_percent": -1}}, "²⁹Si": {"I": "1/2", "γ/2π_MHz/T": -8.465, "natural_abundance_percent": 4.6832, "tests_on_radicals": {"with s-like spin": {"all_electron_a_in_HSE06_MHz": -416, "VASP's_error_percent": {"HSE06": 1, "r²SCAN": -5, "PBEsol": 2}}, "with pure p spin": {"all_electron_a_in_HSE06_MHz": -145, "VASP's_error_percent": {"HSE06": 3, "r²SCAN": -15, "PBEsol": 8}}, "VASP's_error_in_b_in_HSE06_percent": -1}}, "¹³C": {"I": "1/2", "γ/2π_MHz/T": 10.708, "natural_abundance_percent": 1.07, "tests_on_radicals": {"with s-like spin": {"all_electron_a_in_HSE06_MHz": 288, "VASP's_error_percent": {"HSE06": 1, "r²SCAN": 9, "PBEsol": 5}}, "with pure p spin": {"all_electron_a_in_HSE06_MHz": 83.2, "VASP's_error_percent": {"HSE06": 5, "r²SCAN": 40, "PBEsol": 19}}, "VASP's_error_in_b_in_HSE06_percent": 3}}}, "about_the_shells": "No symmetry was imposed on the runs. The approximate point group has those of the crystal's operations that keep the nearby atoms within 0.07 Å (0.2 Å in a flexible network, if its bonds match), and the main spins and their couplings within 15%, in HSE06 or on a mesh if one was run. Spins and tensors are averaged over it, since the supercell and its k-point often have less symmetry than the defect. Where they split like nuclei by more than that, the group found is too low. A shell is the nuclei of one element that lie about as far from the defect's middle and whose principal values match within about 5% of the largest, by symmetry or by chance. Its values are their mean, and its place, neighbours and axis are those of one of them. Only the defect's own atoms, those with the most spin and the most strongly coupled are given, and none that lies nearly as close to the defect's image in the next cell. The values are for one frozen structure, whose spin can be gathered on fewer atoms than ESR finds. A real centre that hops or tunnels between like distortions shows their average, and one on another of the host's sites may differ. This centre's point group is instead that of a tighter relaxation in our DFT code. Its atoms' places here fit that group too, but its main spins or their tensors depart from it by over 15%, so their means are rougher than usual.", "approximate_point_group": "Cs", "shells": [{"nucleus": "¹¹B", "count": 1, "role": "the defect's own and the one with the most spin in HSE06", "place_Å": "0.00 -0.95 -0.38", "neighbours": "3 Si at 1.93 to 2.00 Å and 1 Ge at 2.04 Å", "spin_on_each_atom": {"HSE06": 0.556, "DD-PBE0": 0.501, "r²SCAN": 0.473, "PBEsol": 0.393, "PBEsol on the mesh": 0.441}, "spin_in_its_sphere_in_HSE06": {"s": 0.017, "p": 0.323}, "isotropic_a_MHz": {"HSE06": 7.79, "DD-PBE0": 7.53, "r²SCAN": 24.8, "PBEsol": 8.16, "PBEsol on the mesh": 9.46}, "core's_part_of_a_in_HSE06_MHz": -26.8, "axial_b_MHz": {"HSE06": -10.0, "DD-PBE0": -9.0, "r²SCAN": -8.69, "PBEsol": -6.78, "PBEsol on the mesh": -7.56}, "principal_values_in_HSE06_MHz": [18.1, 17.5, -12.3], "axis_of_b_in_HSE06": "0.00 0.05 1.00", "quadrupole_coupling_eQVzz/h_MHz": {"HSE06": -2.02, "DD-PBE0": -1.83, "r²SCAN": -1.7, "PBEsol": -1.43, "PBEsol on the mesh": -1.65}, "η_in_HSE06": 0.35}, {"nucleus": "⁷³Ge", "count": 1, "role": "the defect's own", "place_Å": "0.00 0.95 0.38", "from_the_nearest_atom_with_the_most_spin_Å": 2.04, "neighbours": "3 C at 1.94 to 1.96 Å and 1 B at 2.04 Å", "spin_on_each_atom": {"HSE06": 0.085, "DD-PBE0": 0.08, "r²SCAN": 0.072, "PBEsol": 0.067, "PBEsol on the mesh": 0.073}, "spin_in_its_sphere_in_HSE06": {"s": -0.001, "p": 0.075, "d": 0.016}, "isotropic_a_MHz": {"HSE06": 6.31, "DD-PBE0": 4.85, "r²SCAN": 4.4, "PBEsol": 0.43, "PBEsol on the mesh": 0.06}, "axial_b_MHz": {"HSE06": -4.63, "DD-PBE0": -4.2, "r²SCAN": -3.89, "PBEsol": -3.2, "PBEsol on the mesh": -3.44}, "principal_values_in_HSE06_MHz": [11.0, 10.9, -2.95], "axis_of_b_in_HSE06": "0.00 0.97 0.26", "quadrupole_coupling_eQVzz/h_MHz": {"HSE06": 16.1, "DD-PBE0": 14.3, "r²SCAN": 13.2, "PBEsol": 13.4, "PBEsol on the mesh": 12.2}, "η_in_HSE06": 0.92}, {"nucleus": "²⁹Si", "count": 1, "place_Å": "-0.01 -0.90 -2.31", "from_the_nearest_atom_with_the_most_spin_Å": 1.93, "neighbours": "3 C at 1.88 to 1.89 Å and 1 B at 1.93 Å", "spin_on_each_atom": {"HSE06": 0.002, "DD-PBE0": 0.004, "r²SCAN": 0.0, "PBEsol": 0.009, "PBEsol on the mesh": 0.009}, "spin_in_its_sphere_in_HSE06": {"s": -0.004, "p": -0.009, "d": 0.01}, "isotropic_a_MHz": {"HSE06": 17.6, "DD-PBE0": 15.4, "r²SCAN": 16.8, "PBEsol": 10.8, "PBEsol on the mesh": 11.6}, "axial_b_MHz": {"HSE06": 0.38, "DD-PBE0": 0.34, "r²SCAN": 0.49, "PBEsol": 0.26, "PBEsol on the mesh": 0.34}, "principal_values_in_HSE06_MHz": [18.4, 17.3, 17.2], "axis_of_b_in_HSE06": "0.00 0.05 1.00"}, {"nucleus": "¹³C", "count": 2, "place_Å": "-1.54 -3.57 -0.31", "from_the_nearest_atom_with_the_most_spin_Å": 3.04, "neighbours": "4 Si at 1.88 to 1.90 Å", "spin_on_each_atom": {"HSE06": 0.099, "DD-PBE0": 0.096, "r²SCAN": 0.094, "PBEsol": 0.085, "PBEsol on the mesh": 0.082}, "spin_in_its_sphere_in_HSE06": {"s": 0.004, "p": 0.061}, "isotropic_a_MHz": {"HSE06": 6.68, "DD-PBE0": 5.68, "r²SCAN": 9.83, "PBEsol": 4.26, "PBEsol on the mesh": 5.75}, "core's_part_of_a_in_HSE06_MHz": -6.32, "axial_b_MHz": {"HSE06": 4.84, "DD-PBE0": 4.54, "r²SCAN": 4.44, "PBEsol": 3.73, "PBEsol on the mesh": 3.6}, "principal_values_in_HSE06_MHz": [16.4, 2.75, 0.93], "axis_of_b_in_HSE06": "0.50 0.87 0.02"}, {"nucleus": "²⁹Si", "count": 2, "place_Å": "-1.63 -1.83 0.38", "from_the_nearest_atom_with_the_most_spin_Å": 2.0, "neighbours": "3 C at 1.87 to 1.88 Å and 1 B at 2.00 Å", "spin_on_each_atom": {"HSE06": 0.083, "DD-PBE0": 0.076, "r²SCAN": 0.065, "PBEsol": 0.066, "PBEsol on the mesh": 0.076}, "spin_in_its_sphere_in_HSE06": {"p": 0.044, "d": 0.019}, "isotropic_a_MHz": {"HSE06": 6.21, "DD-PBE0": 3.77, "r²SCAN": 1.9, "PBEsol": -2.99, "PBEsol on the mesh": -4.3}, "axial_b_MHz": {"HSE06": -9.04, "DD-PBE0": -8.0, "r²SCAN": -7.08, "PBEsol": -6.18, "PBEsol on the mesh": -7.18}, "principal_values_in_HSE06_MHz": [15.5, 15.0, -11.9], "axis_of_b_in_HSE06": "0.82 0.50 -0.28"}, {"nucleus": "¹³C", "count": 2, "place_Å": "-1.61 1.81 -0.34", "from_the_nearest_atom_with_the_most_spin_Å": 3.18, "neighbours": "3 Si at 1.88 to 1.89 Å and 1 Ge at 1.96 Å", "spin_on_each_atom": {"HSE06": 0.102, "DD-PBE0": 0.098, "r²SCAN": 0.097, "PBEsol": 0.087, "PBEsol on the mesh": 0.085}, "spin_in_its_sphere_in_HSE06": {"s": 0.004, "p": 0.061}, "isotropic_a_MHz": {"HSE06": 4.59, "DD-PBE0": 3.85, "r²SCAN": 8.23, "PBEsol": 3.0, "PBEsol on the mesh": 4.15}, "core's_part_of_a_in_HSE06_MHz": -6.46, "axial_b_MHz": {"HSE06": 4.63, "DD-PBE0": 4.35, "r²SCAN": 4.29, "PBEsol": 3.54, "PBEsol on the mesh": 3.41}, "principal_values_in_HSE06_MHz": [13.9, -1.21, 1.12], "axis_of_b_in_HSE06": "-0.56 0.83 -0.06"}, {"nucleus": "¹³C", "count": 2, "place_Å": "3.09 -0.88 -0.30", "from_the_nearest_atom_with_the_most_spin_Å": 3.09, "neighbours": "4 Si at 1.88 to 1.90 Å", "spin_on_each_atom": {"HSE06": 0.072, "DD-PBE0": 0.069, "r²SCAN": 0.068, "PBEsol": 0.062, "PBEsol on the mesh": 0.069}, "spin_in_its_sphere_in_HSE06": {"s": 0.003, "p": 0.044}, "isotropic_a_MHz": {"HSE06": 4.54, "DD-PBE0": 3.76, "r²SCAN": 6.58, "PBEsol": 2.88, "PBEsol on the mesh": 3.95}, "core's_part_of_a_in_HSE06_MHz": -4.59, "axial_b_MHz": {"HSE06": 3.42, "DD-PBE0": 3.15, "r²SCAN": 3.04, "PBEsol": 2.52, "PBEsol on the mesh": 2.9}, "principal_values_in_HSE06_MHz": [11.4, 1.98, 0.26], "axis_of_b_in_HSE06": "1.00 0.02 -0.01"}, {"nucleus": "¹³C", "count": 2, "place_Å": "-3.09 4.45 -0.31", "from_the_nearest_atom_with_the_most_spin_Å": 6.21, "neighbours": "4 Si at 1.89 Å", "spin_on_each_atom": {"HSE06": 0.045, "DD-PBE0": 0.045, "r²SCAN": 0.047, "PBEsol": 0.044, "PBEsol on the mesh": 0.033}, "spin_in_its_sphere_in_HSE06": {"s": 0.002, "p": 0.029}, "isotropic_a_MHz": {"HSE06": 2.34, "DD-PBE0": 2.02, "r²SCAN": 4.3, "PBEsol": 1.61, "PBEsol on the mesh": 3.49}, "core's_part_of_a_in_HSE06_MHz": -2.97, "axial_b_MHz": {"HSE06": 2.44, "DD-PBE0": 2.41, "r²SCAN": 2.44, "PBEsol": 2.19, "PBEsol on the mesh": 1.58}, "principal_values_in_HSE06_MHz": [7.21, -0.31, 0.11], "axis_of_b_in_HSE06": "-0.60 0.80 -0.03"}], "zero_field_splitting": {"about": "It's for H = D(Sz² − S(S+1)/3) + E(Sx² − Sy²), and has only the electrons' magnetic dipole interaction, in one spin-polarised determinant. That leaves out spin–orbit coupling, which matters beside heavier atoms, or where two spins share one atom or a diatomic. It isn't corrected for spin contamination, which can change it by tens of per cent. A D or an E under about 150 MHz can be wholly the supercell's, and where E is near D/3, D's sign means little. Unless symmetry makes it zero, a small E beside a large D is rough, and is given only as a bound. It missed its check against 8 measured centres in diamond, SiC and h-BN: HSE06's median error in D's size was 42%, with 6 too large, and PBEsol's was 23%.", "D_MHz": {"HSE06": 2994, "DD-PBE0": 2519, "r²SCAN": 2328, "PBEsol": 1713}, "size_of_E_MHz": {"HSE06": 0, "DD-PBE0": 6, "r²SCAN": 6, "PBEsol": 9}, "axis_in_HSE06": "0.00 0.04 1.00"}, "agreement_between_methods": {"about": "Each is against HSE06. The overlap is 1 − Σ|s − s′|/Σ(|s| + |s′|) over all atoms, and is 1 where their spins are the same. The counts and the mean are over the shells above that have a principal value of 5 MHz or more in HSE06, and the mean is of the changes' sizes, in the principal value whose axis lies nearest to that of HSE06's largest.", "DD-PBE0": {"overlap_of_the_atoms'_spins": 0.95, "shells_with_the_same_sign_of_a": "8 of 8", "same_strongest_shell": false, "mean_change_in_the_largest_principal_value_percent": 12}, "r²SCAN": {"overlap_of_the_atoms'_spins": 0.92, "shells_with_the_same_sign_of_a": "8 of 8", "same_strongest_shell": false, "mean_change_in_the_largest_principal_value_percent": 29}, "PBEsol": {"overlap_of_the_atoms'_spins": 0.85, "shells_with_the_same_sign_of_a": "7 of 8", "same_strongest_shell": false, "mean_change_in_the_largest_principal_value_percent": 38}}, "host_crystal": {"space_group": "P6_3mc", "primitive_cell_Å": ["3.0779 0.0000 0.0000", "-1.5390 2.6655 0.0000", "0.0000 0.0000 10.0772"], "supercell_matrix": [[0, 4, 0], [2, -1, -1], [-5, -2, 0]], "nearest_image_Å": 12.3}, "run_times": ["a rough start in PBEsol or PBEsol+U, an HSE06 relaxation, and the couplings in HSE06 and then in the three other methods, and in PBEsol on a mesh, in VASP (160 atoms): 3,687 s on 16 vCPUs (Intel Xeon).", "a rough start in PBEsol or PBEsol+U and an HSE06 relaxation of the other state, in VASP (160 atoms): 2,203 s on 16 vCPUs (AMD EPYC)."]}